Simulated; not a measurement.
{"molecule": "HfS2", "what": "How hafnium disulfide ionises, takes up an electron and breaks into ions, in the gas", "formula": "HfS2", "about": "Each species is calculated as one molecule in vacuum, in its lowest form found. Molecules are chosen to fill series, and some have never been made.", "series": ["The ions of MS2, in the gas", "Ions by the loss of S from MS2, in the gas"], "method": {"program": "PySCF 2.15.1, with density fitting. Our own code converges most of its orbitals, by direct minimisation, moves the atoms, and does some of its sums in a faster order.", "structures": "Relaxed in ωB97X-D3(BJ) and def2-TZVP (def2-SVP on C and H past 12 atoms), with core potentials beyond Kr, and with diffuse s and p functions for an anion. Differences of its forces gave the harmonic vibrations. Hirshfeld's charges and spins rest on spherical, spin-restricted Hartree–Fock atoms in their ground configurations, with fractional fillings.", "search": "A neutral's shapes, conformers and spins were searched with the learned potential OrbMol-v2, and then with DFT. Each ion was relaxed in its likely spins, first in def2-SVP, from the neutral's structure, from forms that the potential proposed and, with up to 8 atoms, from stretched and bent ones. It's the lowest form that any start reached, even if its bonds changed. Other isomers weren't searched for, and may lie lower.", "energies": "Differences of single points on those structures, with all electrons and scalar relativity (X2C), in x2c-TZVPPall with diffuse s, p and d functions (on H, x2c-TZVPall with a diffuse s). Each electronic state is the lowest found in ωB97X-D3(BJ), and the other methods start from it. Open shells are unrestricted, and so is a singlet where that was found to lower it. The main method is ωB97M-V, whose VV10 term is added after convergence, and B2GP-PLYP is a double hybrid. Each species has the spin that is lowest in ωB97M-V, unless all three other functionals put another lower. PBE0, and r²SCAN more so, tend to spread a hole or an extra electron too widely, which makes such ions too stable. An anion counts only if it holds its electron, in ωB97M-V and at its own structure, since the energy of one that doesn't depends on the basis.", "CCSD(T)": "On BHandHLYP's determinant of the same state, in x2c-QZVPPall with diffuse s to f functions (on H, x2c-TZVPPall with diffuse s and p). The empty orbitals are cut to the natural ones with fillings over about 10⁻⁴, and MP2 adds the rest. The valence is correlated, with the outer core of groups 1 to 12 and the filled d shell of groups 13 and 14. It isn't extrapolated to a complete basis.", "shared_terms": "Every method's value includes the same spin–orbit shift, from two-component X2C with Boettger's screening, in a split-valence basis, with 30% exact and 70% non-collinear Slater exchange, whose spin part is scaled where a transition metal's spin would otherwise change. In tests that scaling itself lowered a state by up to 0.14 eV (2% of an ionisation energy), and which states had it isn't recorded. The shift can also miss much of a degenerate level's lowering, which matters most in small radicals of heavy metals. Adiabatic values and thresholds are for 0 K, with the same unscaled zero-point energies. Vertical ones have none. An affinity is positive where the anion lies below the neutral."}, "checks_against_measurements": ["On 24 measured vertical ionisation energies of transition metals' compounds (d⁰ and d¹⁰ halides and oxides, metallocenes and two carbonyls), ωB97M-V is off by a mean of 0.22 eV (2.3%), which passes the limit of 5% that was set beforehand, as do its trends. It had no case like this one, so this counts as unchecked.", "On 23 measured adiabatic ionisation energies of transition metals' compounds (small oxides, carbonyls, Cp compounds and three monofluorides), ωB97M-V is off by a mean of 0.22 eV (2.9%), which passes the limit of 5% that was set beforehand, as do its trends. It had no case like this one, so this counts as unchecked.", "On 36 measured adiabatic electron affinities of transition metals' compounds (mostly oxides and carbonyls, with only two halides), ωB97M-V is off by a mean of 0.20 eV (9.8%), which passes the limit of 12% that was set beforehand, as do its trends. It had no case like this one, so this counts as unchecked.", "On 14 measured vertical detachment energies (two thirds of them of metal halides' closed-shell anions), ωB97M-V is off by a mean of 0.13 eV (2.7%), but that is too few to judge. It gave no value for 1 more. Its mean signed error is -2.0%, and its largest is 0.22 eV. Its differences between related molecules are 17% off, and 5 of the 5 that are clearly not zero have the right sign. The other methods' mean errors are PBE0-D3(BJ) 11.1% on 14, r²SCAN-D4 15.0% on 14, B2GP-PLYP-D3(BJ) 5.4% on 14, CCSD(T) 1.2% on 14.", "On 16 measured thresholds of dissociative ionisation (of halomethanes, three hydrides and three carbonyls), ωB97M-V is off by a mean of 0.25 eV (2.1%), which passes the limit of 3% that was set beforehand, as do its trends. It had no case like this one, so this counts as unchecked.", "Vertical affinities and the other thresholds have no check of their own."], "check_of_the_search": "120 of these molecules, of up to 25 atoms, were drawn at random and calculated again from other starts, with twice the search. Of 63 main-group ones, 59 kept their ionisation energies and adiabatic affinity within 0.05 eV (about 0.5% of an ionisation energy), and in 1 a value changed by over 0.2 eV or only one search found the ion. Of 57 with a transition metal, 54 kept their ionisation energies and adiabatic affinity within 0.05 eV (about 0.5% of an ionisation energy), and in none a value changed by over 0.2 eV or only one search found the ion.", "check_in_a_second_code": "Psi4 1.11 repeated ωB97M-V's single points for 56 small molecules drawn at random, from its own first guess and with no search for the electronic state. Of 99 adiabatic ionisation energies and affinities, 88 agree within 0.02 eV (about 0.2% of an ionisation energy, or 1% of an affinity), and 9 differ by over 0.1 eV. In 8 of those Psi4's total energies are the higher, as they would be if it stopped in a higher state. The median difference is 0.3 meV. ", "doubts": ["Some of these results are doubtful; see the notes after them."], "ionisation": {"vertical_ionisation_energy": {"eV": {"ωB97M-V": 8.56, "PBE0-D3(BJ)": 8.41, "r²SCAN-D4": 8.35, "B2GP-PLYP-D3(BJ)": 8.54, "CCSD(T)": 8.5}, "agreement": "They agree on its sign, and span 0.21 eV (2% of ωB97M-V's).", "of_which_eV": {"spin–orbit": 0.0}}, "adiabatic_ionisation_energy": {"eV": {"ωB97M-V": 8.21, "PBE0-D3(BJ)": 8.08, "r²SCAN-D4": 8.06, "B2GP-PLYP-D3(BJ)": 8.16, "CCSD(T)": 8.17}, "agreement": "They agree on its sign, and span 0.15 eV (2% of ωB97M-V's).", "of_which_eV": {"zero-point": -0.01, "spin–orbit": 0.0}}, "the_ion's_relaxation_from_the_neutral's_structure_in_ωB97M-V_eV": -0.33, "the_orbital_that_is_emptied_in_ωB97M-V": {"percent_on": {"S 3p": 93, "Hf 5d": 4}, "rms_radius_Å": 2.2, "without_that_electron_it_is_a": "doublet"}}, "attachment": {"vertical_electron_affinity": {"eV": {"ωB97M-V": 2.42, "PBE0-D3(BJ)": 2.43, "r²SCAN-D4": 2.42, "B2GP-PLYP-D3(BJ)": 2.34, "CCSD(T)": 2.37}, "agreement": "They agree on its sign, and span 0.09 eV (4% of ωB97M-V's).", "of_which_eV": {"spin–orbit": 0.0}}, "adiabatic_electron_affinity": {"eV": {"ωB97M-V": 2.53, "PBE0-D3(BJ)": 2.49, "r²SCAN-D4": 2.46, "B2GP-PLYP-D3(BJ)": 2.43, "CCSD(T)": 2.51}, "agreement": "They agree on its sign, and span 0.10 eV (4% of ωB97M-V's).", "of_which_eV": {"zero-point": 0.01, "spin–orbit": -0.02}}, "anion's_vertical_detachment_energy": {"eV": {"ωB97M-V": 2.69, "PBE0-D3(BJ)": 2.68, "r²SCAN-D4": 2.65, "B2GP-PLYP-D3(BJ)": 2.59, "CCSD(T)": 2.62}, "agreement": "They agree on its sign, and span 0.10 eV (4% of ωB97M-V's).", "of_which_eV": {"spin–orbit": 0.0}}, "the_ion's_relaxation_from_the_neutral's_structure_in_ωB97M-V_eV": -0.11, "the_extra_electron's_orbital_in_the_relaxed_anion_in_ωB97M-V": {"percent_on": {"Hf 6s": 53, "Hf 5d": 26, "S 3p": 8, "beyond the free atoms' filled and partly filled shells": 12}, "rms_radius_Å": 2.0, "without_that_electron_it_is_a": "singlet"}}, "breaking": {"a_threshold_is": "The least energy that an electron has to bring, for two parts at rest in their lowest forms. An ion can appear later than that, since no barrier or rate of breaking is calculated, and attachment happens only at the molecule's resonances, which aren't calculated either. A negative threshold means that the step gives out energy. To break a bond into neutrals or an ion pair, an electron usually has to excite the molecule first, which can take several eV more than the energy given. Only the breaks that are listed were calculated, and another, such as one within a ligand or the loss of H2 or HX, may need less.", "breaks": [{"parts": [{"species": "HfS", "name": "hafnium monosulfide", "spins": {"HfS": "singlet", "HfS⁺": "doublet", "HfS⁻": "doublet"}, "in_ωB97M-V_eV": {"adiabatic ionisation energy": 7.73, "adiabatic electron affinity": 1.14}}, {"species": "S", "name": "sulfur atom", "spins": {"S": "triplet", "S⁺": "quartet", "S⁻": "doublet"}, "in_ωB97M-V_eV": {"adiabatic ionisation energy": 10.38, "adiabatic electron affinity": 2.13}}], "thresholds": [{"bond dissociation energy at 0 K": "HfS2 → HfS + S", "eV": {"ωB97M-V": 4.44, "PBE0-D3(BJ)": 4.73, "r²SCAN-D4": 5.11, "B2GP-PLYP-D3(BJ)": 4.59, "CCSD(T)": 4.41}, "agreement": "They agree on its sign, and span 0.70 eV (16% of ωB97M-V's).", "of_which_eV": {"zero-point": -0.04, "spin–orbit": 0.04}}, {"dissociative ionisation": "e⁻ + HfS2 → HfS⁺ + S + 2 e⁻", "eV": {"ωB97M-V": 12.17, "PBE0-D3(BJ)": 12.18, "r²SCAN-D4": 12.43, "B2GP-PLYP-D3(BJ)": 12.1, "CCSD(T)": 12.04}, "agreement": "They agree on its sign, and span 0.39 eV (3% of ωB97M-V's).", "of_which_eV": {"zero-point": -0.04, "spin–orbit": 0.04}, "dissociation_energy_of_HfS2⁺_into_these_in_ωB97M-V_eV": 3.96}, {"dissociative ionisation": "e⁻ + HfS2 → HfS + S⁺ + 2 e⁻", "eV": {"ωB97M-V": 14.83, "PBE0-D3(BJ)": 15.12, "r²SCAN-D4": 15.48, "B2GP-PLYP-D3(BJ)": 14.86, "CCSD(T)": 14.66}, "agreement": "They agree on its sign, and span 0.82 eV (6% of ωB97M-V's).", "of_which_eV": {"zero-point": -0.04, "spin–orbit": 0.05}, "dissociation_energy_of_HfS2⁺_into_these_in_ωB97M-V_eV": 6.61}, {"dissociative attachment": "e⁻ + HfS2 → HfS⁻ + S", "eV": {"ωB97M-V": 3.3, "PBE0-D3(BJ)": 3.47, "r²SCAN-D4": 3.57, "B2GP-PLYP-D3(BJ)": 3.58, "CCSD(T)": 3.24}, "agreement": "They agree on its sign, and span 0.34 eV (10% of ωB97M-V's).", "of_which_eV": {"zero-point": -0.05, "spin–orbit": -0.18}, "dissociation_energy_of_HfS2⁻_into_these_in_ωB97M-V_eV": 5.83}, {"dissociative attachment": "e⁻ + HfS2 → HfS + S⁻", "eV": {"ωB97M-V": 2.32, "PBE0-D3(BJ)": 2.66, "r²SCAN-D4": 2.98, "B2GP-PLYP-D3(BJ)": 2.59, "CCSD(T)": 2.38}, "agreement": "They agree on its sign, and span 0.66 eV (28% of ωB97M-V's).", "of_which_eV": {"zero-point": -0.04, "spin–orbit": 0.02}, "dissociation_energy_of_HfS2⁻_into_these_in_ωB97M-V_eV": 4.84}, {"ion pair": "e⁻ + HfS2 → HfS⁺ + S⁻ + e⁻", "eV": {"ωB97M-V": 10.04, "PBE0-D3(BJ)": 10.11, "r²SCAN-D4": 10.3, "B2GP-PLYP-D3(BJ)": 10.1, "CCSD(T)": 10.01}, "agreement": "They agree on its sign, and span 0.29 eV (3% of ωB97M-V's).", "of_which_eV": {"zero-point": -0.04, "spin–orbit": 0.02}}]}], "notes": ["In ωB97M-V the lowest dissociative ionisation here is e⁻ + HfS2 → HfS⁺ + S + 2 e⁻, at 12.17 eV. It's the lowest in the other methods too.", "In ωB97M-V the lowest dissociative attachment here is e⁻ + HfS2 → HfS + S⁻, at 2.32 eV. It's the lowest in the other methods too."]}, "structures": [{"species": "HfS2", "spin": "singlet", "starts_relaxed": {"by the learned potential": 8, "by DFT": 5}, "in_ωB97X-D3(BJ)": {"parts": [{"part": "Hf", "count": 1, "Hirshfeld_charge_e": 0.82}, {"part": "S", "count": 2, "distances_Å": {"Hf–S": 2.202}, "Hirshfeld_charge_e": -0.41}], "angles_degrees": {"S–Hf–S": [113]}, "zero_point_energy_eV": 0.074, "harmonic_wavenumbers_cm⁻¹": "142 519 535", "atoms_Å": "Hf 0.000 0.000 0.000; S 2.032 0.848 0.026; S -1.405 1.161 -1.236"}}, {"species": "HfS2⁺", "spin": "doublet", "⟨S²⟩_in_ωB97M-V": 0.78, "starts_relaxed": {"by the learned potential": 18, "by DFT": 7}, "in_ωB97X-D3(BJ)": {"parts": [{"part": "Hf", "count": 1, "Hirshfeld_charge_e": 1.12, "Hirshfeld_spin": -0.07}, {"part": "S", "count": 2, "distances_Å": {"Hf–S": 2.196}, "Hirshfeld_charge_e": -0.06, "Hirshfeld_spin": 0.53}], "angles_degrees": {"S–Hf–S": [89]}, "zero_point_energy_eV": 0.064, "harmonic_wavenumbers_cm⁻¹": "155 332 538", "atoms_Å": "Hf 0.000 0.000 0.000; S 1.856 1.139 -0.285; S -1.013 1.376 -1.381"}}, {"species": "HfS2⁻", "spin": "doublet", "⟨S²⟩_in_ωB97M-V": 0.75, "starts_relaxed": {"by the learned potential": 18, "by DFT": 7}, "in_ωB97X-D3(BJ)": {"parts": [{"part": "Hf", "count": 1, "Hirshfeld_charge_e": 0.25, "Hirshfeld_spin": 0.94}, {"part": "S", "count": 2, "distances_Å": {"Hf–S": 2.263}, "Hirshfeld_charge_e": -0.62, "Hirshfeld_spin": 0.03}], "angles_degrees": {"S–Hf–S": [124]}, "zero_point_energy_eV": 0.065, "harmonic_wavenumbers_cm⁻¹": "110 466 479", "atoms_Å": "Hf 0.000 0.000 0.000; S 2.142 0.713 0.164; S -1.591 1.064 -1.208"}}], "notes_on_the_results": {"doubts": ["In the reference determinant of B2GP-PLYP-D3(BJ), HfS⁻ is a mixture of spins (⟨S²⟩ is 0.92, against 0.75 for a pure doublet), which makes B2GP-PLYP-D3(BJ) less sure."]}, "run_times": ["search over shapes, conformers and spins, with the learned potential OrbMol-v2, 2 runs (2 to 3 atoms): 9 to 12 s each on 4 vCPUs (AMD EPYC).", "ωB97X-D3(BJ) relaxations of a neutral species, with its vibrations, and its single points in four functionals and with spin–orbit coupling, and its ions at that structure, its Hartree–Fock orbitals and its dipole in small fields, in PySCF, 3 runs (1 to 3 atoms): 23 to 420 s each on 4 vCPUs (AMD EPYC).", "CCSD(T) in a quadruple-zeta basis, in PySCF, 3 runs (3 atoms): 207 to 252 s each on 8 vCPUs (AMD EPYC, Intel Xeon).", "search over the ions' shapes, conformers and spins, with the learned potential OrbMol-v2 (3 atoms): 14 s on 4 vCPUs (AMD EPYC).", "ωB97X-D3(BJ) relaxations of a cation, with its vibrations, and its single points in four functionals and with spin–orbit coupling, in PySCF, 3 runs (1 to 3 atoms): 10 to 337 s each on 4 vCPUs (AMD EPYC, Intel Xeon).", "ωB97X-D3(BJ) relaxations of an anion, with its vibrations, and its single points in four functionals and with spin–orbit coupling, in PySCF, 3 runs (1 to 3 atoms): 16 to 385 s each on 4 vCPUs (AMD EPYC).", "CCSD(T) in a quadruple-zeta basis, in PySCF, 6 runs (1 to 2 atoms): 6 to 223 s each on 4 vCPUs (AMD EPYC)."]}